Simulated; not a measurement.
{"formula": "LaZrIn6", "space_group": "P4/mmm", "property": "optical response and colour of a metal", "method": {"name": "r²SCAN", "program": "dft", "known_error": "In our tests on 21 metals, its reflectance near 633 nm missed the measured one by 4 percentage points in the median, but by 19 to 28 in copper, TiN and AuAl₂, and in an earlier test by 38 in VN."}, "notes": ["The spectrum is that of independent particles, without local fields or spin–orbit coupling. The free electrons' damping isn't calculated, but taken as 0.1 eV. The transitions between bands are smeared by 0.1 eV, and their lifetimes, which would smooth peaks and dips, are left out.", "A reflectance is a flat surface's at normal incidence, and the colour is that of its mirror reflection in daylight. They and ε are means over polarisations. The film is free-standing and has that mean ε, and the sunlight is AM1.5G. The sphere is far smaller than the wavelength, and a value for a range is a mean over photon energy.", "r²SCAN misplaces the f levels of La, so the transitions from or to them are unreliable.", "The lowest plasmon is taken as the first energy at which ε₁ rises through zero with an ε₂ under 2, or under 5 if that zero is sharp. The strongest peak of energy loss can lie far higher. Over 8 eV ε₁ often grazes zero, so the plasmon can be many eV wide, and another zero could have counted. Its energy hasn't been tested against measurement."], "values": {"unscreened_plasma_energy_of_free_electrons_eV": 4.91, "least_unscreened_plasma_energy_over_polarisations_eV": 4.83, "polarisation_of_plasmon_and_onset": "none, as they are those of the mean ε", "lowest_plasmon_eV": 12.26, "interband_onset_eV": null, "reflectance_percent": {"450 nm": 62, "550 nm": 67, "633 nm": 65, "650 nm": 65}, "permittivity_at_633_nm": {"ε1": -8.3, "ε2": 28}, "interband_ε2": {"0.5 eV": 101, "0.75 eV": 41, "1 eV": 22, "1.25 eV": 22, "1.5 eV": 34, "2 eV": 27, "3 eV": 12, "5 eV": 9.1}, "plasmonic_quality_−ε1/ε2_at_633_nm": 0.3, "colour_CIELAB": {"L*": 85, "a*": -2, "b*": 4, "C*": 4}, "sunlight_absorbed_by_an_opaque_piece_percent": 33, "daylight_through_a_10_nm_film_percent": 18, "width_of_hyperbolic_range_eV": 0.0, "absorption_of_a_small_sphere_in_water_um2_per_um3": {"400 to 700 nm": 14, "700 to 1350 nm": 4.6}, "mean_interband_ε2_from_800_to_2500_nm": 37}, "structure": {"cell": {"a": 4.639, "c": 9.158}, "sites": [["La", "1a", 0, 0, 0], ["Zr", "1b", 0, 0, 0.5], ["In", "1c", 0.5, 0.5, 0], ["In", "1d", 0.5, 0.5, 0.5], ["In", "4i", 0, 0.5, 0.2633]], "relaxed_in": "r²SCAN", "starting_structure": "a calculated one from the Alexandria database"}, "ground_state": {"method": "r²SCAN", "program": "dft", "energy_above_hull_meV_per_atom": 22, "magnetic_order": "none"}, "notes_on_the_results": {"notes": ["The free electrons' plasma energy is 4.91 eV (5.0 across c and 4.8 along c). The mean ε₁ first rises through zero at 1.33 eV, but with an ε₂ of 27 that is too damped to count as a plasmon. The lowest zero that is sharp, or has little loss, is the plasmon at 12.26 eV.", "Up to 8 eV, the mean ε₂ of the transitions between bands has a local peak of 35 at 1.6 eV. It is already over 1 at 0.3 eV, the lowest energy that is looked at, so no onset is given. A clear window, in which it stays under 1 just above the plasmon, is looked for only where the plasmon lies under 5 eV.", "At 633 nm, depending on the polarisation, it reflects 63% across c and 70% along c, a contrast of 7 points.", "The absorption of a small sphere of it in water has no strong, clear peak between 0.5 and 5 eV, but rises to 55 μm² per μm³ by 5 eV. The sphere's plasmon needs ε₁ near −3.5 and a small ε₂.", "From 1.45 eV to 1.52 eV, ε₁ is negative for one polarisation and positive for another. But to count as hyperbolic it has to be larger in size than ε₂ in both, and no such range is 0.05 eV wide. Within that stretch it comes nearest at 1.49 eV, where ε is −1.5 + 34i across c and 2.0 + 36i along c."]}, "run_times": {"this_property": ["r²SCAN single point with independent-particle optics (8 atoms, 294 k-points, 147-point k-mesh for the optics, 124 bands, k·p interpolation between the k-points): 50 s on 4 vCPUs (AMD EPYC)."]}}